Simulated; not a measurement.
{"material": "amorphous Al₃₉Sn₃₂Zn₂₉ oxide", "nominal_atomic_percent": {"Al": 15.51, "O": 60.24, "Sn": 12.72, "Zn": 11.53}, "how_its_cells_were_made": "The learned potential PET-MAD-S 1.6 cooled 6 melts of about 103 atoms (starting temperature 3400 to 4100 K) at 74 to 89 K/ps, with its pressure corrected to DFT's, to 45% of their starting temperature, and then to 300 K in a few ps. VASP, in r²SCAN+rVV10 without spin, then relaxed each glass's atoms and volume at 0 K. Springs kept the hot anions from pairing. So fast a quench leaves more disorder than a real glass has, and the composition may really crystallise or unmix.", "cell": "Number 2 of 6. One cell's values scatter about the glass's.", "atoms_in_the_cell": {"Al": 16, "O": 62, "Sn": 13, "Zn": 12}, "structure": {"method": "A learned potential's quench, last relaxed in r²SCAN+rVV10 by our DFT code.", "cubic_cell_side_angstrom": 10.725, "positions_angstrom": {"Al": [[2.52, 0.07, 5.57], [8.44, 0.19, 0.68], [3.13, 5.33, 3.92], [2.12, 2.78, 5.61], [8.25, 10.54, 3.82], [7.55, 5.27, 8.41], [9.37, 0.93, 6.9], [10.13, 3.56, 6.94], [6.92, 10.54, 8.7], [4.43, 6.52, 9.63], [7.65, 2.69, 4.95], [7.23, 7.54, 9.8], [2.82, 10.03, 2.89], [9.61, 9.16, 9.11], [2.77, 4.23, 8.53], [0.15, 0.28, 4.34]], "O": [[3.91, 10.37, 4.49], [3.45, 8.22, 3.36], [5.07, 2.51, 3.28], [7.84, 8.92, 8.81], [4.9, 5.35, 4.53], [10.01, 7.79, 2.47], [9.98, 0.1, 2.87], [7.13, 3.69, 9.14], [10.26, 2.14, 7.96], [0.99, 3.92, 6.32], [4.25, 2.24, 0.73], [5.54, 10.4, 7.64], [4.03, 4.92, 2.29], [2.84, 6.23, 5.48], [1.57, 6.05, 3.15], [1.13, 1.28, 5.47], [6.4, 10.26, 4.37], [8.05, 0.93, 8.06], [9.98, 3.68, 2.38], [4.04, 4.7, 9.78], [6.15, 7.27, 3.15], [1.45, 5.41, 8.5], [2.92, 10.23, 9.51], [3.53, 1.63, 5.97], [5.15, 7.97, 6.11], [9.0, 1.86, 0.58], [6.94, 0.24, 10.43], [9.65, 9.84, 10.72], [6.15, 6.23, 9.32], [2.39, 1.06, 2.83], [0.03, 7.82, 8.94], [6.72, 5.58, 6.82], [0.33, 5.95, 0.72], [9.07, 2.62, 5.91], [4.29, 10.01, 1.59], [9.4, 0.05, 5.36], [7.4, 4.22, 4.17], [8.12, 5.88, 2.22], [1.82, 9.3, 1.55], [4.89, 8.47, 9.72], [1.18, 1.28, 0.02], [3.79, 6.93, 8.0], [8.54, 6.35, 9.53], [10.41, 10.28, 7.94], [2.58, 3.64, 4.16], [2.29, 2.53, 8.65], [10.1, 3.87, 9.95], [2.62, 9.62, 6.9], [3.23, 6.94, 0.16], [7.73, 10.05, 2.08], [6.97, 8.07, 0.67], [3.88, 4.2, 7.12], [1.47, 9.79, 4.33], [0.57, 7.63, 5.96], [1.93, 3.68, 1.21], [4.97, 1.96, 9.09], [7.76, 1.58, 3.61], [6.58, 3.88, 1.31], [9.2, 4.94, 7.52], [6.29, 2.17, 5.94], [9.76, 5.87, 4.61], [8.27, 8.69, 4.23]], "Sn": [[5.56, 3.44, 10.37], [6.1, 5.14, 2.9], [3.19, 1.42, 10.02], [3.26, 8.9, 0.28], [4.29, 8.94, 7.78], [4.71, 5.93, 6.42], [3.28, 2.79, 2.44], [7.97, 7.88, 2.38], [10.23, 5.71, 2.62], [5.23, 1.15, 4.62], [5.18, 8.63, 4.25], [10.49, 5.84, 9.53], [0.15, 2.88, 0.76]], "Zn": [[8.13, 2.91, 2.17], [10.69, 9.44, 1.65], [0.64, 0.98, 8.94], [9.76, 7.84, 4.9], [1.85, 7.72, 4.38], [4.91, 2.47, 7.27], [2.27, 5.68, 1.24], [6.04, 9.81, 0.98], [8.66, 2.48, 9.31], [8.19, 5.43, 5.56], [0.95, 8.76, 7.44], [1.2, 5.86, 6.49]]}}, "density": {"method": "The volume that VASP's r²SCAN+rVV10 gave after the learned potential's quench.", "known_error": "It was 4% from the measured density (root mean square) in 45 oxide glasses and dense films.", "g_per_cm3": 5.05}, "thermal_conductivity": {"method": "Calculated by the harmonic theory of Allen and Feldman, in r²SCAN+rVV10 without spin, by our plane-wave PAW DFT code. That relaxed the cell's atoms again at its volume, to 0.003 eV/Å, and found its force constants by perturbation theory, at 500 eV and Γ. They were interpolated to 4×4×4 wavevectors, with the long-ranged forces of the Born charges. A mode's diffusivity sums its couplings to the others by the heat flux, and we gave that sum's delta function a Gaussian's standard deviation of 1.2 meV, which is four spacings of the lower half of the modes. The modes have Bose–Einstein statistics, and the structure is frozen at every temperature. Anharmonicity, the long free paths of sound waves, any electrons' heat and a film's interfaces are left out.", "known_error": "It usually reads low, and it failed its check on films. For about 55 bulk oxide glasses at room temperature, it gave a median 0.8 of the measured value, and 0.65 to 1.1 for eight in ten. About a quarter of those were measured as diffusivities, which we multiplied by our own heat capacities. For 19 oxide and nitride films the median was 0.8 too, but that range was 0.5 to 1.6, and it predicted the changes between one laboratory's films no better than assuming none. In–Zn and In–Ga–Zn oxides read 0.45 to 0.75, and no oxide of Hf or Zr could be checked. Other temperatures are nearly unchecked, and the cold values can be much lower still, as Si₃N₄'s was at 100 K.", "at_300_k_w_per_m_k": 0.831, "along_x_y_and_z_at_300_k_w_per_m_k": [0.867, 0.858, 0.768], "by_temperature_w_per_m_k": {"100 K": 0.417, "150 K": 0.575, "200 K": 0.689, "250 K": 0.772, "300 K": 0.831, "400 K": 0.906, "500 K": 0.949, "600 K": 0.974}}, "dielectric_response": {"method": "Perturbation theory in r²SCAN+rVV10 by our DFT code, on a shifted 2×2×2 mesh, with the ions' part from the harmonic modes at Γ. One soft mode can dominate that part in a cell.", "known_error": "These weren't themselves checked against measurements. In 356 oxide cells both constants were a median 2% above those of a method in VASP, whose static constant erred by about 25% against measured oxides. That one was 1.6 to 1.8 times too high for five of nine films with much La or Zr, and only 0.4 to 0.6 of the four highest measured constants, those of Nb₂O₅, SrTa₂O₆, LaLuO₃ and a bismuth borate.", "electronic_dielectric_constant": 3.6, "static_dielectric_constant": 12.1, "mean_born_charges_e": {"Al": 2.83, "O": -1.95, "Sn": 3.86, "Zn": 2.13}}, "run_times": ["r²SCAN+rVV10 relaxation, perturbation theory with a field and Allen–Feldman sums in our DFT code (103 atoms): 595 s on 16 vCPUs (AMD EPYC)."]}